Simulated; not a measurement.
{"material": "amorphous Zr₀.₉Sc₀.₁O₁.₉₅ on InAs", "family": "amorphous insulators on silicon, germanium and other cubic channels", "design": {"channel": "InAs", "host": "Zr", "guest": "Sc", "share": 0.1, "nitrogen": 0}, "what": "one cell of amorphous Zr₀.₉Sc₀.₁O₁.₉₅", "formula": "Sc4Zr31O68", "method": "Quenched from the melt with the learned potential PET-MAD, which also gave the vibrations, and relaxed with its cell in r²SCAN (our DFT code). The gap with vibrations is from one snapshot, so its difference from the gap at rest is noisy. A gap is at Γ. It passes over one filled level for every 20 anions, and up to as many empty ones that are spread over fewer than ten atoms. The optical permittivity is from r²SCAN in VASP.", "check_against_measurements": {"summary": "This method failed its check, against internal photoemission from one group on 12 channels and photoemission from seven groups on silicon. Between channels, a change in the insulator's conduction edge over the channel's valence edge was 0.68 eV off (root mean square), where 0.5 was allowed and predicting no change gives 0.70. A change of insulator was 0.69 eV off for electrons, against 0.64, and 0.87 for holes, against 0.92. Without silica, both were about twice as far off as predicting no change. Against internal photoemission, the conduction edges of insulators other than silica lay 0.5 eV too low on silicon, on average, and 0.5 eV too high on germanium. Barriers for holes were 0.7 eV too high on average, and Al₂O₃'s and HfO₂'s on silicon 0.9 to 2.3 eV too high. Nine of the alloy channels weren't compared, SiGe among them. The channel's gap, which the barrier for electrons subtracts, is unchecked, as are the density, the permittivity and the bonds.", "properties": {}}, "caveats": ["By our own rule, a cell is partly crystallised if its cations' strongest Bragg peak is over half a perfect crystal's. Glassy ones have 0.15 to 0.4 of it, and some lie between.", "The hybrid's gaps of these glasses can miss those of real films by about 2 eV either way. Silica's is 9.9 eV against a measured 8.9 (Afanas'ev and Stesmans, 2000)."], "quench_ps": 14.4, "partly_crystallised": false, "density_g_cm3": 4.878, "optical_permittivity_zz": 4.35, "gap_ev": {"r2scan": 4.137, "hse06": 5.21, "dielectric_dependent_pbe0": 5.788, "dielectric_dependent_pbe0_with_vibrations": 5.716}, "cations": {"Sc": {"anions_around": 5.75, "median_bond_angstrom": 2.085}, "Zr": {"anions_around": 6.226, "median_bond_angstrom": 2.115}}, "largest_force_left_ev_angstrom": 0.042, "structure_from_learned_potential": {"lattice_angstrom": [[11.187, 0.0, 0.0], [0.0, 11.187, 0.0], [0.0, 0.0, 11.187]], "sites_fractional": [["O", 0.7885, 0.585, 0.518], ["O", 0.5026, 0.5927, 0.1376], ["O", 0.8745, 0.8072, 0.6674], ["Zr", 0.8842, 0.1196, 0.8892], ["O", 0.6486, 0.4071, 0.6696], ["O", 0.1968, 0.6946, 0.6697], ["Zr", 0.5009, 0.2665, 0.3946], ["O", 0.4462, 0.3892, 0.2576], ["O", 0.8651, 0.296, 0.5341], ["Zr", 0.8359, 0.4416, 0.6221], ["O", 0.7892, 0.7086, 0.2519], ["O", 0.5865, 0.6696, 0.3278], ["O", 0.6931, 0.2934, 0.038], ["Sc", 0.4141, 0.145, 0.6376], ["O", 0.9717, 0.9005, 0.242], ["Zr", 0.0897, 0.2591, 0.0355], ["O", 0.4822, 0.2237, 0.1001], ["Zr", 0.2125, 0.7312, 0.8408], ["O", 0.4877, 0.3124, 0.8767], ["Zr", 0.6717, 0.0155, 0.7358], ["Zr", 0.3288, 0.6291, 0.0871], ["O", 0.355, 0.5618, 0.4916], ["Zr", 0.6389, 0.1113, 0.1211], ["O", 0.011, 0.681, 0.8405], ["O", 0.0461, 0.1375, 0.3697], ["Zr", 0.739, 0.5591, 0.342], ["O", 0.3317, 0.1989, 0.3411], ["O", 0.75, 0.0542, 0.5809], ["O", 0.9011, 0.4848, 0.2804], ["O", 0.2243, 0.5759, 0.9283], ["Zr", 0.2083, 0.0852, 0.4295], ["O", 0.1291, 0.4492, 0.423], ["Zr", 0.465, 0.4812, 0.6183], ["O", 0.6296, 0.5043, 0.9418], ["Zr", 0.4271, 0.8756, 0.9865], ["O", 0.5794, 0.7698, 0.9769], ["O", 0.2711, 0.241, 0.0038], ["Zr", 0.5664, 0.6572, 0.8306], ["Sc", 0.096, 0.8261, 0.3565], ["O", 0.7996, 0.9588, 0.8582], ["Sc", 0.3225, 0.2874, 0.1738], ["Zr", 0.6635, 0.3524, 0.8378], ["Zr", 0.1692, 0.5386, 0.5707], ["Zr", 0.1518, 0.0938, 0.7244], ["O", 0.2926, 0.2044, 0.7733], ["Zr", 0.1392, 0.9633, 0.0045], ["O", 0.7325, 0.1821, 0.8152], ["O", 0.1596, 0.3741, 0.1643], ["Zr", 0.9302, 0.13, 0.5305], ["Zr", 0.6642, 0.0131, 0.4099], ["Zr", 0.9946, 0.4956, 0.8625], ["Zr", 0.0471, 0.8086, 0.6274], ["O", 0.6719, 0.8479, 0.4696], ["O", 0.2755, 0.4453, 0.6831], ["O", 0.2786, 0.5838, 0.2465], ["O", 0.0677, 0.6812, 0.2267], ["O", 0.4393, 0.3059, 0.561], ["O", 0.9227, 0.2867, 0.9619], ["O", 0.6228, 0.8442, 0.7311], ["O", 0.9508, 0.2669, 0.1825], ["O", 0.0746, 0.6979, 0.4838], ["O", 0.9423, 0.5197, 0.0387], ["O", 0.6876, 0.4534, 0.2011], ["O", 0.3686, 0.4481, 0.0382], ["O", 0.1231, 0.3725, 0.8836], ["O", 0.0107, 0.499, 0.6651], ["Zr", 0.4474, 0.5579, 0.3351], ["O", 0.2353, 0.7999, 0.0217], ["O", 0.8387, 0.4244, 0.803], ["O", 0.6267, 0.1754, 0.2929], ["O", 0.4305, 0.7996, 0.1461], ["O", 0.3934, 0.7563, 0.8488], ["O", 0.9878, 0.863, 0.9967], ["O", 0.5727, 0.4526, 0.4311], ["O", 0.0503, 0.9419, 0.5132], ["O", 0.13, 0.9014, 0.7799], ["O", 0.8316, 0.0719, 0.3721], ["O", 0.5607, 0.6391, 0.6368], ["O", 0.7864, 0.7457, 0.031], ["O", 0.0754, 0.1088, 0.9071], ["O", 0.819, 0.0832, 0.0804], ["Zr", 0.6239, 0.763, 0.1597], ["Zr", 0.3084, 0.3982, 0.8629], ["O", 0.107, 0.0885, 0.1304], ["O", 0.2803, 0.0368, 0.5955], ["O", 0.5392, 0.0222, 0.9992], ["O", 0.5094, 0.0811, 0.7673], ["Zr", 0.8413, 0.3885, 0.1142], ["O", 0.6408, 0.9402, 0.2205], ["Zr", 0.547, 0.4123, 0.0813], ["Zr", 0.084, 0.5018, 0.2681], ["Zr", 0.9294, 0.7578, 0.1417], ["Sc", 0.4167, 0.1502, 0.9263], ["O", 0.9557, 0.1007, 0.7171], ["O", 0.1081, 0.1798, 0.5748], ["O", 0.5226, 0.0997, 0.4874], ["O", 0.4455, 0.523, 0.7977], ["Zr", 0.9419, 0.0867, 0.23], ["O", 0.2267, 0.9357, 0.3409], ["O", 0.7476, 0.6572, 0.7886], ["Zr", 0.7074, 0.7412, 0.6033], ["Zr", 0.8533, 0.7832, 0.8646], ["O", 0.3037, 0.005, 0.9371]]}, "structure_after_r2scan": {"lattice_angstrom": [[11.187, -0.032, 0.313], [-0.032, 11.04, -0.064], [0.313, -0.064, 11.298]], "sites_fractional": [["O", 0.7965, 0.587, 0.5145], ["O", 0.5004, 0.5955, 0.143], ["O", 0.8867, 0.8071, 0.6724], ["Zr", 0.8794, 0.1278, 0.8915], ["O", 0.6551, 0.4085, 0.6653], ["O", 0.203, 0.7001, 0.669], ["Zr", 0.4958, 0.2629, 0.3912], ["O", 0.4447, 0.3893, 0.2609], ["O", 0.8705, 0.2977, 0.5321], ["Zr", 0.8428, 0.4456, 0.6201], ["O", 0.7832, 0.7061, 0.2468], ["O", 0.579, 0.6769, 0.3285], ["O", 0.6946, 0.2963, 0.04], ["Sc", 0.4144, 0.1394, 0.6378], ["O", 0.9652, 0.892, 0.2401], ["Zr", 0.0901, 0.2589, 0.0364], ["O", 0.4808, 0.2239, 0.0981], ["Zr", 0.2176, 0.7225, 0.8415], ["O", 0.4845, 0.3081, 0.8681], ["Zr", 0.6741, 0.0167, 0.7428], ["Zr", 0.3262, 0.6301, 0.0936], ["O", 0.3571, 0.564, 0.497], ["Zr", 0.638, 0.1118, 0.119], ["O", 0.0158, 0.6731, 0.8459], ["O", 0.0458, 0.1301, 0.3634], ["Zr", 0.7297, 0.5616, 0.3471], ["O", 0.33, 0.1976, 0.3392], ["O", 0.7469, 0.0532, 0.5844], ["O", 0.896, 0.4826, 0.2849], ["O", 0.2383, 0.5746, 0.9342], ["Zr", 0.2058, 0.0811, 0.4273], ["O", 0.1278, 0.4479, 0.4326], ["Zr", 0.4718, 0.4838, 0.6147], ["O", 0.6246, 0.5051, 0.9409], ["Zr", 0.4246, 0.874, 0.985], ["O", 0.5755, 0.765, 0.9765], ["O", 0.2723, 0.2435, 0.0042], ["Zr", 0.57, 0.6598, 0.827], ["Sc", 0.0884, 0.823, 0.3515], ["O", 0.8049, 0.96, 0.8594], ["Sc", 0.3203, 0.2921, 0.1732], ["Zr", 0.659, 0.3569, 0.8325], ["Zr", 0.1765, 0.538, 0.5758], ["Zr", 0.1458, 0.1047, 0.7181], ["O", 0.288, 0.2061, 0.7686], ["Zr", 0.1342, 0.9609, 0.9865], ["O", 0.7254, 0.1822, 0.825], ["O", 0.1547, 0.3744, 0.169], ["Zr", 0.9282, 0.1281, 0.5284], ["Zr", 0.6631, 0.0065, 0.4063], ["Zr", 0.987, 0.4852, 0.8647], ["Zr", 0.0596, 0.8144, 0.6281], ["O", 0.6904, 0.8428, 0.4679], ["O", 0.2794, 0.45, 0.6882], ["O", 0.2755, 0.5814, 0.2546], ["O", 0.0662, 0.6756, 0.2273], ["O", 0.4458, 0.3036, 0.5623], ["O", 0.926, 0.3024, 0.9637], ["O", 0.6296, 0.8416, 0.7364], ["O", 0.9472, 0.2629, 0.1799], ["O", 0.0823, 0.6997, 0.4863], ["O", 0.931, 0.5336, 0.042], ["O", 0.6848, 0.4606, 0.2024], ["O", 0.3721, 0.4465, 0.0444], ["O", 0.1263, 0.3771, 0.8887], ["O", 0.0149, 0.4974, 0.6717], ["Zr", 0.4423, 0.5617, 0.3356], ["O", 0.2313, 0.7992, 0.0159], ["O", 0.8369, 0.4155, 0.7986], ["O", 0.6267, 0.1777, 0.2886], ["O", 0.4179, 0.7982, 0.1429], ["O", 0.397, 0.761, 0.8421], ["O", 0.9844, 0.8555, 0.9976], ["O", 0.5719, 0.4589, 0.4286], ["O", 0.0489, 0.9472, 0.5136], ["O", 0.1307, 0.9062, 0.7868], ["O", 0.8271, 0.0759, 0.3731], ["O", 0.572, 0.6405, 0.6338], ["O", 0.7806, 0.7472, 0.0322], ["O", 0.0693, 0.1161, 0.903], ["O", 0.8194, 0.0845, 0.0786], ["Zr", 0.6219, 0.7603, 0.1566], ["Zr", 0.3131, 0.3985, 0.8646], ["O", 0.1022, 0.0838, 0.1192], ["O", 0.2752, 0.037, 0.5915], ["O", 0.5423, 0.0201, 0.9968], ["O", 0.5066, 0.0754, 0.7649], ["Zr", 0.8404, 0.3911, 0.1198], ["O", 0.636, 0.9389, 0.2222], ["Zr", 0.5498, 0.4154, 0.0861], ["Zr", 0.0806, 0.499, 0.2816], ["Zr", 0.9278, 0.7422, 0.1369], ["Sc", 0.4213, 0.1485, 0.9292], ["O", 0.9508, 0.1096, 0.7173], ["O", 0.1056, 0.1847, 0.5676], ["O", 0.5176, 0.0929, 0.4804], ["O", 0.4533, 0.5207, 0.7944], ["Zr", 0.9416, 0.0808, 0.2283], ["O", 0.2235, 0.9298, 0.3367], ["O", 0.754, 0.6539, 0.7875], ["Zr", 0.7226, 0.7443, 0.6048], ["Zr", 0.8584, 0.7821, 0.8674], ["O", 0.3066, 0.0068, 0.9406]]}, "run_times": ["r²SCAN and HSE06 on the channel's crystal in our DFT code (8 atoms): 52 s on 16 vCPUs (AMD EPYC).", "melt, quench and vibrations of the glass with PET-MAD, 6 runs (103 atoms): 1,187 to 2,094 s each on 4 vCPUs (AMD EPYC, Intel Xeon).", "r²SCAN relaxation of the glass in our DFT code, 6 runs (103 atoms): 127 to 1,680 s each on 16 vCPUs (AMD EPYC, Intel Xeon).", "levels of the glass in our DFT code, once with HSE06 and twice with dielectric-dependent PBE0, 6 runs (103 atoms): 206 to 635 s each on 16 vCPUs (AMD EPYC, Intel Xeon).", "melt and quench of the insulator on the channel with PET-MAD, 10 runs (262 atoms): 1,004 to 2,308 s each on 16 vCPUs (AMD EPYC).", "r²SCAN relaxation of the stack in our DFT code, 10 runs (262 atoms): 303 to 997 s each on 16 vCPUs (AMD EPYC, Intel Xeon)."]}